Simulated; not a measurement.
{"formula": "C7H7CaNO6", "space_group": "C2/c", "property": "lattice thermal conductivity", "of": {"temperature_K": 600}, "method": {"name": "the phonons' Boltzmann equation with three-phonon, four-phonon and isotope scattering, and wave-like tunnelling between branches, on forces from r²SCAN+rVV10", "program": "The DFT code, phono3py 4.13 and FourPhonon 1.3, with our own scripts for the force constants", "known_error": "In our tests near 300 K, some in PBEsol, crystals that were too anharmonic for this method or had imaginary modes came out at 0.3 to 4 times the measured value."}, "notes": ["An element's sites are numbered in the order in which the structure lists them.", "Wavevectors q are in the reciprocal axes of the conventional cell.", "The remaining notes are on the crystal's structure and ground state.", "The gap in r²SCAN+rVV10 is typically 20 to 30% too narrow, by our tests."], "caution": "Some of these results are doubtful; see the notes after them.", "values": {"conductivity_W_per_m_K": null}, "structure": {"cell": {"a": 10.224, "b": 12.604, "c": 7.235, "beta": 107.01}, "sites": [["Ca", "4e", 0, 0.1556, 0.25], ["C", "4e", 0, 0.5749, 0.25], ["C", "8f", 0.1075, 0.4084, 0.2322], ["C", "8f", 0.1146, 0.4813, 0.7382], ["C", "8f", 0.2446, 0.4286, 0.7324], ["O", "8f", 0.0657, 0.1745, 0.5824], ["O", "8f", 0.1553, 0.0128, 0.2698], ["O", "8f", 0.248, 0.1713, 0.2683], ["N", "4e", 0, 0.3537, 0.25], ["H", "4e", 0, 0.661, 0.25], ["H", "8f", 0.0951, 0.1115, 0.6629], ["H", "8f", 0.1281, 0.2321, 0.6432], ["H", "8f", 0.1913, 0.3622, 0.2118]], "relaxed_in": "r²SCAN+rVV10", "starting_structure": "a measured one from the Crystallography Open Database"}, "ground_state": {"method": "r²SCAN+rVV10", "program": "dft", "energy_above_hull_meV_per_atom": 149, "magnetic_order": "none"}, "notes_on_the_results": {"notes": ["The conductivity isn't settled, since the calculation gives its phonons a mean width of 41.2% of their frequencies, counting none as over 100%, which is too wide for the method, whose limit is 8%. That width may be the method's error, since the crystal has stiff bonds, with phonons up to 3502 cm⁻¹, and where such bonds swing, as in a molecular ion, this method can overstate four-phonon scattering. Without four-phonon scattering, whose calculated rates are unsure once they are so high, the mean width would be 6.3%. The fitted force constants give no imaginary phonon.", "Much of the heat would pass by tunnelling between modes, which this method overestimates in a crystal of weakly bound layers, chains or molecules. The solution itself came to 1.85 W/(m K), as a mean over directions. That and the figures below may be far off, and count as no values. In our tests, crystals that were too anharmonic mostly came out at 0.4 to 0.9 times their measured conductivities, but CuI at 4 times. The force constants were fitted to the forces in 70 randomly displaced supercells, with Born charges found by perturbation theory with r²SCAN.", "By direction, the solution came to 2.03 W/(m K) along a, 2.82 along b and 0.74 along c, and its principal values are 0.70, 2.04 and 2.82. The lowest lies 6° from the normal to a and b. The lowest isn't settled, since much of it is tunnelling between modes, which this method overestimates across weakly bound layers or chains.", "The heat capacity is 2.77 MJ/(m³ K). In displacements as large as classical thermal motion's, the cubic forces are 19% of the harmonic ones. The strongest bonds set that figure, which says little of a loosely held atom. Over all the modes, most of which carry little heat, the phonons' widths are on average 41.2% of their frequencies, and would be 6.3% without four-phonon scattering. Four-phonon collisions make 57% of the scattering of those that carry the heat.", "Half of the heat is carried by phonons below 42 cm⁻¹, and nine tenths below 239, in a spectrum that reaches 3502 and whose widest gap runs from 1677 to 3173. Half is carried by free paths of over 1.1 nm, in modes that hold 0.52% of the heat capacity. Half is carried by phonons that are faster than 2.1 km/s, and half by those that live longer than 0.55 ps. These medians follow whichever modes still carry the heat, so more scattering can raise them.", "By frequency, in steps of 50 cm⁻¹ from zero, the shares of the heat are 56, 24, 5, 3, 5, 2 and 2%, with 3% above 350. By branch, counted from the lowest at each wavevector, the first 6 carry 16, 39, 9, 5, 5 and 1%, and the other 126 together 25%.", "These are the 8 modes with the largest shares of the heat on this mesh of 90 wavevectors, each with its number of equivalent wavevectors, its frequency, speed and lifetime, and their joint share: branch 2 at q = (1/3, 0, −1/5), ×2, 36 cm⁻¹, 3.2 km/s, 3.5 ps, 13.6%; branch 2 at q = (0, 0, 1/5), ×2, 17 cm⁻¹, 1.6 km/s, 8.4 ps, 7.1%; branch 1 at q = (1/3, 0, 0), ×2, 22 cm⁻¹, 2.4 km/s, 2.1 ps, 4.8%; branch 2 at q = (0, 1/3, 1/5), ×4, 31 cm⁻¹, 2.4 km/s, 1.4 ps, 4.6%; branch 3 at q = (0, 0, 1/5), ×2, 30 cm⁻¹, 2.6 km/s, 1.7 ps, 3.9%; branch 2 at q = (1/3, 0, −2/5), ×2, 42 cm⁻¹, 2.7 km/s, 1.6 ps, 3.0%; branch 2 at q = (1/3, 0, 0), ×2, 34 cm⁻¹, 3.2 km/s, 0.51 ps, 2.0%; branch 2 at q = (0, 1/3, 0), ×2, 23 cm⁻¹, 2.5 km/s, 0.93 ps, 1.7%. The modes nearest Γ also stand for the longer waves that the mesh misses, so their shares, and those of the lowest frequencies, depend on the mesh. The four-phonon rates are sampled at random, so the lifetime and share of a mode that is scattered mostly that way can be far off.", "It would be 21% higher without four-phonon scattering, the same with one isotope of each element, and the same by relaxation times, which treat every collision as resisting the flow. Tunnelling between modes gives 94% of it, or 1.7 W/(m K), which is left out of the shares of the heat above. In grains of 100 nm, whose walls scatter every phonon, it is 1.85 W/(m K), or 100% as much. That includes 1.7 W/(m K) of tunnelling, which was calculated again with the walls' scattering added to the modes' widths. Of the heat in those grains, tunnelling aside, half is carried below 44 cm⁻¹ and nine tenths below 242, and the lowest three branches carry 62%. Tunnelling isn't calculated again for the mean values without four-phonon scattering and with one isotope of each element, but is held at 1.7 W/(m K).", "By the fitted force constants, the lowest optical mode at Γ is 31 cm⁻¹, with 34% of its kinetic energy on O (16% on O3 and 12% on O2), 33% on C (10% on C2) and 24% on Ca; and the lowest mode of the waves that double the cell, at q = (0, 0, 1/2), is 32 cm⁻¹, moving the atoms mostly along a, with 37% of its kinetic energy on C (11% on C2 and 10% on C3), 36% on O (15% on O3 and 14% on O2) and 18% on Ca. Under 40 cm⁻¹ the fit can be off by tens of cm⁻¹, and can hide a weak instability. A mode can be low because its atoms are heavy, so these shares needn't show which atom is held most loosely.", "At 600 K its phonons are strongly damped. Heat then also shifts their frequencies, which is left out, and can change the value by a third or more. The widths and the four-phonon share may be too high, and the conductivity too low, since the crystal has stiff bonds, with phonons up to 3502 cm⁻¹, and where such bonds swing, as in a molecular ion, this method can overstate four-phonon scattering. Hydrogen's zero-point motion is large, and its effect on the force constants is left out. In our test, r²SCAN gave LiH 1.5 times its measured conductivity, and NaH 3 times a pressed pellet's.", "In its harmonic spectrum, by frozen waves, a mode at Γ or on the zone's boundary is too soft, beside the calculation's noise, to be sure of its frequency or that it's real.", "The remaining notes are on the crystal's structure and ground state.", "Its volume ends 5% smaller than in the measured structure from which it began. The calculation leaves out thermal and zero-point expansion.", "The crystal's relaxation began in space group Cc with 44 atoms in the primitive cell, and ended within 0.03 Å of the higher symmetry of space group C2/c."]}, "run_times": {"this_property": ["Drawing of randomly displaced supercells: 8 s on 4 vCPUs (AMD EPYC).", "r²SCAN+rVV10 single point, 74 runs: from 7 s (132 atoms, 4 k-points) to 53 s (220 atoms, 2×2×2 k-mesh) on 16 vCPUs, summing to 24 min.", "r²SCAN DFPT permittivity and Born charges with their ground state (44 atoms, 24 k-points, further k-points of its own for the field's response): 28 s on 16 vCPUs (Intel Xeon).", "phono3py and FourPhonon, phonon Boltzmann transport with three-phonon scattering and randomly sampled four-phonon processes, after a fit of force constants to given forces (44 atoms, 90 three-phonon q-points): 20 min on 16 vCPUs (AMD EPYC).", "Together these used 12 vCPU-hours."]}}